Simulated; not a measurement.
{"formula": "InTeS", "space_group": "Cmcm", "property": "relaxed structure and formation energy", "method": {"name": "r²SCAN+rVV10", "program": "dft", "known_error": "On compounds with a large volume per atom in our tests, it missed measured formation enthalpies by 0.06 eV per atom and volumes by 1.7% on average. Its competing phases and elements may have used any of our builds. Put on one zero, their energies agreed within 0.13 meV per atom in nine of ten, but about one magnetic run in fifty ended in another state."}, "notes": ["A learned potential took the relaxation's first steps, and DFT finished it. No distortion of lower symmetry was looked for, except any that an order of spins or orbitals brings, so the crystal may be unstable against one.", "The values with spin–orbit coupling rest on a further run, with no atom moved. All the others leave it out.", "The hull is built from a list of measured and predicted phases of these elements, in the same method. Most of those were relaxed by a learned potential and then loosely by DFT, which in a few left the potential's cell as it was.", "The states at the Fermi level are averaged over about 0.1 eV.", "The formation energy is relative to fcc In, trigonal Te and orthorhombic S₈.", "Our list of phases has no other structure of this formula, so none was compared."], "values": {"formation_energy_eV_per_atom": -0.469, "energy_above_hull_meV_per_atom": 84, "cohesive_energy_eV_per_atom": 3.21, "band_gap_eV": 0.0, "states_at_fermi_level_per_eV_per_atom": 0.16, "unenhanced_sommerfeld_coefficient_mJ_per_K2_per_mol_of_atoms": 0.37, "density_g_per_cm3": 5.81, "volume_Å3_per_atom": 26.16, "magnetic_order": "none", "formation_energy_with_spin_orbit_eV_per_atom": -0.466, "band_gap_with_spin_orbit_eV": 0.0, "states_at_fermi_level_with_spin_orbit_per_eV_per_atom": 0.16, "dimensions_of_bonding": 3, "is_polar": false, "nearest_neighbours_Å": {"In–S": 2.6, "Te–Te": 2.88}, "neighbours": {"In": "4 S (2 at 2.60 and 2 at 2.83 Å) and 2 Te at 2.97 Å [InS₄Te₂ octahedron, angles 84 to 100°]", "Te": "2 Te at 2.88 Å and 2 In at 2.97 Å", "S": "4 In (2 at 2.60 and 2 at 2.83 Å)"}, "shortest_distances_of_other_pairs_Å": {"In–In": 3.97}, "lowest_mixture_of_other_formulas": [{"formula": "In2S3", "space_group": "I4_1/amd", "share_of_atoms": 0.463, "formation_energy_eV_per_atom": -0.772, "structure_is_from": "the Materials Project"}, {"formula": "In8Te12S3", "space_group": "C2/c", "share_of_atoms": 0.426, "formation_energy_eV_per_atom": -0.457, "structure_is_from": "OQMD"}, {"formula": "Te", "share_of_atoms": 0.111}], "energy_above_that_mixture_meV_per_atom": 84}, "structure": {"cell": {"a": 3.977, "b": 14.038, "c": 5.622}, "sites": [["In", "4c", 0, 0.1796, 0.25], ["Te", "4c", 0, 0.522, 0.25], ["S", "4c", 0, 0.7992, 0.25]], "relaxed_in": "r²SCAN+rVV10", "before_relaxation": {"source": "a calculated one from the Alexandria database", "space_group": "Cmcm", "cell": {"a": 4.008, "b": 14.362, "c": 5.678}, "sites": [["In", "4c", 0, 0.1806, 0.25], ["Te", "4c", 0, 0.5223, 0.25], ["S", "4c", 0, 0.7985, 0.25]]}}, "notes_on_the_results": {"notes": ["Through its 2 Te and 4 S, In shares edges with 6 In, and corners with 2 In (In–S–In 168°).", "No moments survive from a start with parallel spins.", "Its electrons could fill whole bands, but these overlap the next by at least 0.92 eV."]}, "run_times": {"relaxation_and_ground_state": ["The learned potential PET-MAD, first guess at the structure, which DFT may not use (6 atoms): 17 s on 4 vCPUs (Intel Xeon).", "r²SCAN+rVV10 single point, 4 runs (6 atoms): from 7 s (200 k-points, light settings) to 15 s (200 k-points, spin-polarised, light settings) on 4 vCPUs (AMD EPYC), summing to 48 s.", "r²SCAN+rVV10 relaxation, 2 runs (6 atoms): 9 s (240 k-points, 6 steps) and 15 s (560 k-points, 5 steps) on 16 vCPUs (AMD EPYC).", "r²SCAN+rVV10 single point with band energies (6 atoms, 320 k-points, bands at 235 k-points): 7 s on 16 vCPUs (AMD EPYC).", "r²SCAN+rVV10 single point with density of states (6 atoms, 144 k-points, 1,152-point k-mesh for the density of states): 6 s on 16 vCPUs (AMD EPYC).", "r²SCAN+rVV10+SOC single point with density of states (6 atoms, 144 k-points, 1,152-point k-mesh for the density of states): 17 s on 16 vCPUs (AMD EPYC).", "Together these used 19 vCPU-minutes."]}}